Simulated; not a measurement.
{"formula": "CuHgSI", "space_group": "Pna2_1", "property": "orbital make-up of the electronic states", "method": {"name": "r²SCAN+rVV10, with Löwdin's projections of the states", "program": "our DFT code", "known_error": "In our tests on 61 crystals, our DFT code and VASP agreed within 0.05 eV on a centre and 1 point on a share nine times in ten, but another choice of orbitals often changes a share by 10 to 60% of itself, and typically moves a centre by 0.1 eV, or by 0.3 for an early metal's d and 0.7 for a metal's p."}, "notes": ["Our DFT code projects the states on free atoms' orbitals, made orthogonal by Löwdin's method, and our own script averages over energy, so counts and shares are approximate.", "A shell's centre is the mean energy of the middle 80% of its filled states, over all its element's atoms, and its marks are the means around their 10% and 90% points. Its count includes its share of the bonds, so a formally empty shell has one too.", "Energies are from the valence-band top, and states are counted down to −12 eV, or −17 for Hg 5d, S 3p and I 5p. A shell may have gaps between its marks, so its centre is a mean and needn't be a level. Weight in a distant band can pull a mark far out, and the centre too.", "The shares of the highest filled and the lowest empty state are means over any states that are degenerate with them. Those within 0.3 eV can differ, since a flatter band nearby can outweigh that state.", "These states are calculated without spin–orbit coupling, which would split Hg 5d and I 5p.", "The remaining notes are on the crystal's structure and ground state.", "r²SCAN binds monovalent Cu in halides too weakly against divalent Cu and the metal, by 0.3 to 0.5 eV for each Cu atom in our tests against measurement. So it makes the real CuCl, CuBr and CuI unstable, and halides with less Cu too stable.", "r²SCAN+rVV10 puts Cu's and Ag's filled d levels too high, so such a compound's gap is typically 0.6 to 1.1 eV too narrow, and can close."], "caution": "Some of these results are doubtful; see the notes after them.", "values": {"filled_shells": {"Cu 3d": {"electrons_per_atom": 9.8, "centre_eV": -1.68, "lower_mark_eV": -3.5, "upper_mark_eV": -0.7}, "Hg 5d": {"electrons_per_atom": 9.9, "centre_eV": -7.4, "lower_mark_eV": -8.2, "upper_mark_eV": -6.3}, "S 3p": {"electrons_per_atom": 4.9, "centre_eV": -4.28, "lower_mark_eV": null, "upper_mark_eV": -1.1}, "I 5p": {"electrons_per_atom": 5.6, "centre_eV": -2.84, "lower_mark_eV": -4.9, "upper_mark_eV": -0.8}}, "shares_within_0.3_eV_of_the_valence_band_top_percent": {"Cu 3d": 51, "S 3p": 24, "I 5p": 21, "Hg 5d": 1, "the rest": 3}, "shares_within_0.3_eV_of_the_conduction_band_bottom_percent": {"S 3p": 27, "Cu 3d": 5, "I 5p": 5, "Hg 5d": 5, "the rest": 57}, "shares_of_the_highest_filled_state_percent": {"Cu 3d": 49, "S 3p": 27, "I 5p": 22, "Hg 5d": 1, "the rest": 2}, "shares_of_the_lowest_empty_state_percent": {"S 3p": 26, "Hg 5d": 6, "Cu 3d": 5, "I 5p": 1, "the rest": 62}}, "structure": {"cell": {"a": 7.086, "b": 8.372, "c": 6.96}, "sites": [["Cu", "4a", 0.0757, 0.1402, 0], ["Hg", "4a", 0.0266, 0.5386, 0.1155], ["S", "4a", 0.1187, 0.6598, 0.4136], ["I", "4a", 0.086, 0.1259, 0.3849]], "relaxed_in": "r²SCAN+rVV10", "starting_structure": "a measured one from the Crystallography Open Database"}, "ground_state": {"method": "r²SCAN+rVV10", "program": "our DFT code", "energy_above_hull_meV_per_atom": 19, "magnetic_order": "none"}, "notes_on_the_results": {"notes": ["Part of S 3p lies far down, among the s bands, which pull its lower mark down to −7.4 eV, so that isn't given as a value.", "The rest of the states lies in shells that aren't named, such as most elements' outer s, or in no orbital, as between the atoms. At the conduction-band bottom it is so large that the named shells are a poor description. Most metals' empty p shells aren't projected on, so their neighbours' counts and shares take in part of that weight."]}, "run_times": {"this_property": ["Our DFT code, r²SCAN+rVV10 single point with density of states (16 atoms, 80 k-points, 448-point k-mesh for the density of states): 81 s on 16 vCPUs (AMD EPYC)."]}}